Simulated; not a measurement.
{"formula": "C12H10CdN2O4", "space_group": "I4_122", "property": "second-order optical susceptibility", "method": {"name": "the symmetry of the structure as r²SCAN+rVV10 relaxed it, within 0.03 Å", "program": "dft", "known_error": "It is exact for that structure, but the relaxation can lose a weak distortion, and can't find one that the starting structure's symmetry forbids."}, "notes": ["It is zero at low frequency, since the point group allows only d₁₄ = −d₂₅, which Kleinman's symmetry forbids there. At higher frequencies d₁₄ needn't be zero.", "The remaining notes are on the crystal's structure and ground state.", "The gap in r²SCAN+rVV10 is typically 20 to 30% too narrow, by our tests."], "caution": "Some of these results are doubtful; see the notes after them.", "structure": {"cell": {"a": 8.242, "c": 17.449}, "sites": [["N", "8d", 0.199, 0.199, 0], ["H", "8f", 0.0429, 0.25, 0.125], ["H", "16g", 0.0438, 0.133, 0.2964], ["H", "16g", 0.0927, 0.7521, 0.7049], ["Cd", "4a", 0, 0, 0], ["C", "8d", 0.437, 0.437, 0], ["C", "8f", 0.9086, 0.25, 0.125], ["C", "16g", 0.0277, 0.2203, 0.5246], ["C", "16g", 0.1511, 0.166, 0.725], ["O", "16g", 0.1415, 0.6612, 0.3367]], "relaxed_in": "r²SCAN+rVV10", "starting_structure": "a measured one from the Crystallography Open Database"}, "values": {"powder_d_pm_per_V": 0.0, "largest_d_with_pump_and_harmonic_polarised_alike_pm_per_V": 0.0}, "ground_state": {"method": "r²SCAN+rVV10", "program": "dft", "energy_above_hull_meV_per_atom": 193, "magnetic_order": "none"}, "notes_on_the_results": {"notes": ["A polar vibration, at 36 cm⁻¹, is too near zero to tell whether the crystal would distort."]}}